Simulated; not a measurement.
{"formula": "Co2VGa", "space_group": "Fm-3m", "property": "relaxed structure and ground state", "method": {"name": "PBEsol", "program": "VASP 6.6.1", "in_general": "The crystal is relaxed with density functional theory in VASP, a plane-wave PAW code, using PBEsol, a GGA functional, with spin. DFT starts from a learned potential's guess (PET-MAD or PET-OMat) where that lies near the starting structure, and from the starting structure too where the guess goes far. A few collinear magnetic orders are tried wherever a moment survives, and the relaxation keeps the starting symmetry unless such an order lowers it. All this is at 0 K, for perfectly ordered crystals, without zero-point energy, spin–orbit coupling, a Hubbard U or long-range dispersion forces. VASP gives the energies, forces and stresses, and our own optimiser moves the atoms and the cell, with the stress corrected for the finite cutoff."}, "structure": {"cell": {"a": 5.685}, "sites": [["Co", "8c", 0.25, 0.25, 0.25], ["V", "4a", 0, 0, 0], ["Ga", "4b", 0.5, 0.5, 0.5]], "relaxed_in": "PBEsol", "starting_structure": "a measured one from the Crystallography Open Database", "before_relaxation": {"space_group": "Fm-3m", "cell": {"a": 5.782}, "sites": [["Co", "8c", 0.25, 0.25, 0.25], ["V", "4a", 0, 0, 0], ["Ga", "4b", 0.5, 0.5, 0.5]]}}, "values": {"volume_Å3_per_atom": 11.48, "density_g_per_cm3": 8.62, "formation_energy_eV_per_atom": -0.337, "band_gap_eV": 0.0, "magnetic_order": "ferromagnetic", "net_spin_moment_μB_per_formula_unit": 2.0, "largest_atomic_spin_moment_μB": 0.91}, "measured": ["Measured at an unlisted temperature: a = 5.782 Å (Dopovidi Akademii Nauk Ukrains'koi RSR, page 1329, 1962; COD 1524871). The relaxed volume is 5.0% smaller."], "notes_on_the_results": {"notes": ["Relaxed Co₂VGa: space group Fm-3m, 4 atoms in the primitive cell, 11.48 Å³ per atom, 8.62 g/cm³", "Neighbours: Co has 4 V at 2.46 Å, 4 Ga at 2.46 Å and 6 Co at 2.84 Å. V has 8 Co at 2.46 Å and 6 Ga at 2.84 Å. Ga has 8 Co at 2.46 Å and 6 V at 2.84 Å.", "Formation energy: −0.337 eV per atom, from ferromagnetic hcp Co (space group P6_3/mmc), bcc V (space group Im-3m) and α-Ga (space group Cmce).", "Magnetism: ferromagnetic, with a net moment of 2.00 μB per formula unit (μ₀M = 0.507 T). The moments within atomic spheres, whose radii are about 0.4 of each atom's shortest bond and so grow with it, are Co 0.91, V 0.23 μB.", "This is the lowest state found from eight collinear starts. On the structure relaxed from parallel spins, rougher runs with fewer k-points give the states these energies in meV per Co, by the share of Co–Co pairs that are opposed: parallel, 0; 1/6 at 2.84 Å, +43; half at 2.84 Å (0.7 μB on Co), +65; 2/3 at 2.84 Å (0.7 μB on Co), +65. With each relaxed and with the full k-points, the best other state of short period lies 61 meV per Co higher. An order that turns over less often, as with two layers up and two down, or unevenly, as with one spin in four, lies closer to parallel spins, at +43 meV per Co in the rougher runs, but isn't counted as the best other state. The list leaves out further states, from +71 up.", "Band gap (PBEsol): none, so it is a metal. The density of states at the Fermi level, averaged over about 0.1 eV, is 0.44 per eV per atom. Its spin polarisation is 97%, in favour of the majority spin. It is on the verge of being a half-metal, and isn't counted as one: the minority spin has a gap of 0.16 eV, with the Fermi level within 0.05 eV of its upper edge."]}, "run_times": {"this_calculation": ["VASP, PBEsol single point, 9 runs: from 18 s (4 atoms, 8×8×8 k-mesh, light settings) to 87 s (8 atoms, 256 k-points, spin-polarised, light settings) on 16 vCPUs (AMD EPYC), summing to 8.4 min.", "VASP, PBEsol single point (16 atoms, 128 k-points, spin-polarised, light settings): 2.7 min on 32 vCPUs (AMD EPYC).", "The learned potential PET-OMat, finite-difference Hessian to precondition DFT's relaxation, 7 runs: from 9 s (4 atoms) to 15 s (8 atoms) on 4 vCPUs (AMD EPYC), summing to 78 s.", "VASP, PBEsol relaxation, 7 runs: from 37 s (4 atoms, 432 k-points, 3 steps) to 11 min (8 atoms, 216 k-points, spin-polarised, 9 steps) on 16 vCPUs (AMD EPYC), summing to 33 min.", "VASP, PBEsol single point with band energies (4 atoms, 13×13×13 k-mesh, bands at 113 k-points, spin-polarised): 57 s on 16 vCPUs (AMD EPYC).", "Together these used 13 vCPU-hours."]}}